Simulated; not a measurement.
{"formula": "Al5Si", "space_group": "Cm", "property": "electric field gradients and quadrupole couplings", "method": {"name": "r²SCAN", "program": "dft", "known_error": "In our tests on 74 crystals, 83 quadrupole couplings of various elements lay typically 10% from the measured ones, and within 25% four times in five, though small ones can be far off."}, "notes": ["The gradients are for atoms at rest. Vzz is the tensor's principal value of largest size. A coupling is the size of eQVzz/h, for the isotope's tabulated quadrupole moment Q (Stone, IAEA, INDC(NDS)-0833, 2021). A site's number counts its element's sites in the structure's order."], "caution": "Some of these results are doubtful; see the notes after them.", "values": {"sites": {"Al1": {"Vzz_1e21_V_per_m2": 0.81, "asymmetry": 0.58, "Vzz_axis": "along a (towards a neighbouring Si)", "isotope": "27Al", "quadrupole_coupling_size_MHz": 2.87, "highest_NQR_line_MHz": 0.814}, "Al2": {"Vzz_1e21_V_per_m2": 0.37, "asymmetry": 0.84, "Vzz_axis": "at 66° to its shortest bond (to Al)", "isotope": "27Al", "quadrupole_coupling_size_MHz": 1.29, "highest_NQR_line_MHz": 0.351}, "Al3": {"Vzz_1e21_V_per_m2": -0.55, "asymmetry": 0.93, "Vzz_axis": "at 82° to its shortest bond (to Si)", "isotope": "27Al", "quadrupole_coupling_size_MHz": 1.93, "highest_NQR_line_MHz": 0.517}, "Al4": {"Vzz_1e21_V_per_m2": 0.35, "asymmetry": 0.18, "Vzz_axis": "at 31° to its shortest bond (to Si)", "isotope": "27Al", "quadrupole_coupling_size_MHz": 1.23, "highest_NQR_line_MHz": 0.368}, "Al5": {"Vzz_1e21_V_per_m2": 0.36, "asymmetry": 0.34, "Vzz_axis": "at 88° to its shortest bond (to Al)", "isotope": "27Al", "quadrupole_coupling_size_MHz": 1.27, "highest_NQR_line_MHz": 0.371}, "Si": {"Vzz_1e21_V_per_m2": 1.46, "asymmetry": 0.31}}}, "structure": {"cell": {"a": 10.447, "b": 2.82, "c": 6.617, "beta": 106.02}, "sites": [["Al", "2a", 0, 0, 0], ["Al", "2a", 0.0498, 0, 0.6126], ["Al", "2a", 0.327, 0, 0.6736], ["Al", "2a", 0.3828, 0, 0.2686], ["Al", "2a", 0.664, 0, 0.3332], ["Si", "2a", 0.7171, 0, 0.9432]], "relaxed_in": "r²SCAN", "starting_structure": "a calculated one from the Alexandria database"}, "ground_state": {"method": "r²SCAN", "program": "dft", "energy_above_hull_meV_per_atom": 132, "magnetic_order": "none"}, "notes_on_the_results": {"notes": ["At Al2, a coarser mesh of k-points changes the gradient by 5%.", "By Löwdin's projections, Al1's p orbital along the axis of Vzz holds 0.64 electrons, and the two across it 0.69 each on average; Al2's p orbital along the axis of Vzz holds 0.65 electrons, and the two across it 0.68 each on average; Al3's p orbital along the axis of Vzz holds 0.69 electrons, and the two across it 0.66 each on average. These counts move charge from anions to cations, so they compare only between sites with like neighbours, and to about 0.03 electron. In our tests an imbalance of under 0.2 electron followed the gradient poorly.", "At Si, a coarser mesh of k-points may change the gradient by up to a quarter, or by 0.04 × 10²¹ V/m² where it is small.", "Where the asymmetry is near 1, Vzz's sign and axis say little."]}, "run_times": {"this_property": ["r²SCAN single point with electric field gradients, 2 runs (6 atoms): 8 s (2,304 k-points) and 14 s (4,500 k-points) on 16 vCPUs (AMD EPYC).", "r²SCAN single point (6 atoms, 972 k-points): 16 s on 4 vCPUs (AMD EPYC).", "Together these used 6.9 vCPU-minutes."]}}